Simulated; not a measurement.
{"formula": "AlSb", "space_group": "P6_3mc", "property": "point defect", "of": {"defect": "Ti on Al's site"}, "method": {"name": "r²SCAN+rVV10 supercell at one k-point, searched from several starting structures in PBEsol, corrected for its size, and set against HSE06's band edges", "program": "VASP 6.6.1, with our DFT code for the band edges and the permittivity, and pydefect 0.10.1 for the correction"}, "notes": ["Charges from +1 to −3 were calculated, in a supercell of 48 atoms whose images lie 11.2 Å apart. There, at one mean-value k-point, away from Γ, VASP relaxed 19 defect structures with PBEsol, and then, with r²SCAN+rVV10, the best at each charge that the defect held. A relaxation stops, often at its first step in the second functional, once it is predicted to gain under 4 meV more in the first or 8 meV in the second, and that gain is counted. One that runs out of steps may have up to 50 meV left. The size correction (after Kumagai and Oba) uses a static permittivity of 11.1 to 11.7 by axis.", "Where Ti has a partly filled d or f shell, its levels are less sure, since r²SCAN misplaces such a shell.", "Each charge's spin was chosen at a k-point that splits degenerate levels, and in PBEsol unless another came close there, so a higher one may be the true one. Only the nearest neighbours are listed, so longer bonds may be left out.", "The remaining notes are on the crystal's structure and ground state.", "The gap in r²SCAN+rVV10 is typically 20 to 30% too narrow, by our tests.", "With spin–orbit coupling a gap in r²SCAN+rVV10 is usually too narrow, so it needn't be nearer the real one than the gap without."], "caution": "Some of these results are doubtful; see the notes after them.", "structure": {"cell": {"a": 4.339, "c": 7.156}, "sites": [["Al", "2b", "1/3", "2/3", 0], ["Sb", "2b", "1/3", "2/3", 0.3736]], "relaxed_in": "r²SCAN+rVV10", "starting_structure": "a calculated one from the Materials Project"}, "values": {"host_band_gap_eV": 1.64, "stable_charges": [1, 0, -1], "transition_levels": [{"charges": "+1/0", "above_valence_band_eV": 0.32, "below_conduction_band_eV": 1.32}, {"charges": "0/-1", "above_valence_band_eV": 0.94, "below_conduction_band_eV": 0.7}], "formation_energy_with_fermi_level_at_valence_band_top_eV": {"+1": 1.39, "0": 1.71, "-1": 2.64}, "formation_energy_with_fermi_level_in_mid_gap_eV": 1.71, "growth_for_these_energies": {"favours_the_defect": "most", "chemical_potentials_from_elements_at_0_K_eV": {"Ti": -0.96, "Al": -0.27}, "in_equilibrium_with": ["solid TiAl₃", "solid TiSb₂ from the Materials Project"]}, "unpaired_electrons": {"+1": 0, "0": 1, "-1": 2}, "capture_of_a_carrier": {"charge_before": -1, "captures": "hole", "zero_phonon_line_eV": 0.94, "relaxation_energy_eV": 0.06, "mean_phonon_energy_meV": null, "huang_rhys_factor": null, "classical_barrier_to_nonradiative_capture_eV": null, "emission_peak_if_radiative_eV": 0.87, "emission_width_at_300_K_eV": 0.13}}, "ground_state": {"method": "r²SCAN+rVV10", "program": "our DFT code", "energy_above_hull_meV_per_atom": 7, "magnetic_order": "none"}, "notes_on_the_results": {"notes": ["Aligned by the mean electrostatic potential, HSE06's valence-band top lies 0.20 eV below r²SCAN+rVV10's, and its conduction-band bottom 0.05 eV above r²SCAN+rVV10's, whose gap is 1.39 eV with the supercell's settings. These values leave out spin–orbit coupling, which narrows the ground state's gap by 0.22 eV. Unless it is said below, a deep level stays put while those edges move, so its depth changes by that edge's shift.", "At a charge of +1, it has 4 Sb at 2.69 Å, where Al had 4 Sb at 2.67 Å. At a charge of 0, with one unpaired electron and 87% of the atoms' spin on one Ti, it has 4 Sb at 2.73 Å, where Al had 4 Sb at 2.67 Å. At a charge of −1, with two unpaired electrons and 90% of the atoms' spin on one Ti, it has 4 Sb at 2.75 Å, where Al had 4 Sb at 2.67 Å.", "At a charge of −1 the defect can capture a hole from the valence-band top, which frees 0.94 eV. The atoms then move, by 1.2 amu^½ Å in mass-weighted distance, and give 0.06 eV to phonons, so the emission peaks at 0.87 eV. They relax too little within the cell for the phonons' energy to be told from noise, but by a classical estimate the band is 0.13 eV wide at half its height at 300 K. As it came, that energy is 31 meV, for a Huang–Rhys factor of 2.0, which is only for information. The two states' parabolas cross 3.1 eV up, which is the classical barrier to capture without light. Any error in HSE06's gap passes into these energies. With so little relaxation the barrier can't be told from noise either. In our tests in GaN, this method's emission peaks were 0.15 to 0.9 eV too low.", "With the Fermi level at the valence-band top, the formation energy is 7.78 eV at a charge of −3. By these runs that charge is never stable, and in a larger cell the defect may not keep it.", "The remaining notes are on the crystal's structure and ground state.", "The crystal lies 7 meV per atom above another structure of this formula, a measured one (COD 9008832) in space group F-43m."], "on_the_method": {"known_error": "Twenty donors' levels were 0.15 eV from measured ones on average, but the seven deeper than 0.1 eV were 0.4 off and the worst 1.4; formation energies were 0.5 eV off for Schottky and Frenkel pairs, nearly all in halides, and a like calculation of neutral oxygen vacancies was 0.8 eV off."}}, "run_times": {"this_property": ["Our DFT code, r²SCAN single point, 2 runs (4 atoms): 5 s (108 k-points) and 6 s (486 k-points) on 4 vCPUs (AMD EPYC).", "Our DFT code, r²SCAN single point with band energies, 3 runs (4 atoms): from 5 s (108 k-points, bands at 23 k-points) to 9 s (196 k-points, bands at 4 k-points) on 4 vCPUs, summing to 22 s.", "Our DFT code, HSE06 single point with band energies (4 atoms, 144 k-points, bands at 1 k-point): 10 s on 16 vCPUs (AMD EPYC).", "Our DFT code, r²SCAN DFPT Γ-point phonons, permittivity and Born charges with their ground state (4 atoms, 245 k-points, 600-point k-mesh for the density and further k-points of its own for the field's response): 1.9 min on 4 vCPUs (Intel Xeon).", "pydefect, finite-size charge corrections, 22 runs: 2 to 3 s each on 4 vCPUs (AMD EPYC), summing to 56 s.", "Its runs, timed or not, include those on the perfect crystal, and any on an element, but not those behind its hull of competing phases."]}}